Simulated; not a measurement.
{"formula": "YPdGe", "space_group": "Imm2", "property": "vacancy", "of": {"defect": "Pd vacancy", "site": ["Pd", "4d", 0, 0.233, 0.7164], "charge": 0}, "method": {"name": "r²SCAN supercell, relaxed in a fixed cell", "program": "dft", "known_error": "In 25 pure metals the vacancy's energy was 0.3 eV from the measured one on average and up to 1.1 eV off; no alloy or metallic compound was checked, and of magnetic compounds only two oxides, whose O vacancies were 0.3 and 0.9 eV too high."}, "notes": ["It is in a supercell of 72 atoms that repeats every 11.4 Å.", "In the compound the chemical potential of Pd is at most its element's, and wherever it is lower, the vacancy costs less by as much.", "An element's sites are numbered in the order in which the structure lists them."], "values": {"formation_energy_with_its_atom_put_in_its_element_eV": 1.97, "the_same_with_no_atom_moved_eV": 2.12, "element_as": "fcc Pd (space group Fm-3m, ferromagnetic in r²SCAN, unlike the real metal; the moments lower that metal by about 10 meV per Pd atom)", "change_of_net_moment_muB": 0.0}, "structure": {"cell": {"a": 4.379, "b": 21.073, "c": 7.587}, "sites": [["Y", "2a", 0, 0, 0], ["Y", "2b", 0, 0.5, 0.0838], ["Y", "4d", 0, 0.1665, 0.0839], ["Y", "4d", 0, 0.3327, 0.0083], ["Pd", "4d", 0, 0.0719, 0.3725], ["Pd", "4d", 0, 0.233, 0.7164], ["Pd", "4d", 0, 0.396, 0.3768], ["Ge", "4d", 0, 0.0944, 0.7044], ["Ge", "4d", 0, 0.2647, 0.3872], ["Ge", "4d", 0, 0.4356, 0.7038]], "relaxed_in": "r²SCAN", "starting_structure": "a calculated one from the Materials Project"}, "ground_state": {"method": "r²SCAN", "program": "dft", "energy_above_hull_meV_per_atom": 0, "magnetic_order": "none"}, "notes_on_the_results": {"notes": ["Of the sites that DFT relaxed, the cheapest is Pd2.", "Relaxing moves the nearest atoms: 4 Ge by between 0.06 Å inwards and 0.20 Å outwards; 3 Y by 0.08 Å inwards on average.", "A learned potential (PET-OMat) gave DFT its first guesses, and found no other low minimum by pushing the atoms around this vacancy. Also relaxed: Pd3, 0.08 eV higher (its largest move is Ge's 0.20 Å); Pd1, 0.16 eV higher (its largest move is Pd's 0.13 Å). Part of that comparison is only on the relaxation's coarser k-points."]}, "run_times": {"this_property": ["The learned potential PET-OMat, relaxations of a supercell with a vacancy (71 atoms, 3 defect positions): 61 s on 16 vCPUs (AMD EPYC).", "r²SCAN relaxation in a fixed cell, 4 runs (18 k-points): from 2.8 min (72 atoms, 4 steps) to 4.5 min (71 atoms, 5 steps) on 16 vCPUs (Intel Xeon), summing to 14 min.", "r²SCAN single point, 13 runs: from 19 s (18 atoms, 72 k-points) to 15 min (71 atoms, 120 k-points) on 16 vCPUs (Intel Xeon), summing to 59 min.", "Together these used 20 vCPU-hours.", "Its runs, timed or not, include those on the perfect crystal, but not any shared ones behind its element's energy."]}}